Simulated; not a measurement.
{"formula": "SrPtF5", "space_group": "C2/c", "property": "optical response and colour of a metal", "method": {"name": "r²SCAN", "program": "dft", "known_error": "In our tests on 21 metals, its reflectance near 633 nm missed the measured one by 4 percentage points in the median, but by 19 to 28 in copper, TiN and AuAl₂, and in an earlier test by 38 in VN."}, "notes": ["The spectrum is that of independent particles, without local fields or spin–orbit coupling. The free electrons' damping isn't calculated, but taken as 0.1 eV. The transitions between bands are smeared by 0.1 eV, and their lifetimes, which would smooth peaks and dips, are left out.", "A reflectance is a flat surface's at normal incidence, and the colour is that of its mirror reflection in daylight. They and ε are means over polarisations. The film is free-standing and has that mean ε, and the sunlight is AM1.5G. The sphere is far smaller than the wavelength, and a value for a range is a mean over photon energy.", "The lowest plasmon is taken as the first energy at which ε₁ rises through zero with an ε₂ under 2, or under 5 if that zero is sharp. The strongest peak of energy loss can lie far higher."], "caution": "Some of these results are doubtful; see the notes after them.", "structure": {"cell": {"a": 9.654, "b": 6.5, "c": 8.668, "beta": 116.71}, "sites": [["Sr", "4e", 0, 0.4541, 0.25], ["Pt", "4a", 0, 0, 0], ["F", "4e", 0, 0.064, 0.25], ["F", "8f", 0.0073, 0.3029, 0.9797], ["F", "8f", 0.2273, 0.0136, 0.6148]], "relaxed_in": "r²SCAN", "starting_structure": "a calculated one from the Alexandria database"}, "values": {"unscreened_plasma_energy_of_free_electrons_eV": 2.6, "least_unscreened_plasma_energy_over_polarisations_eV": 0.06, "polarisation_of_plasmon_and_onset": "in the direction in which the crystal conducts best", "lowest_plasmon_eV": 3.18, "interband_onset_eV": 11.61, "width_of_clear_window_above_plasmon_eV": 8.44, "reflectance_percent": {"450 nm": 27, "550 nm": 28, "633 nm": 34, "650 nm": 34}, "permittivity_at_633_nm": {"ε1": 0.73, "ε2": 0.15}, "interband_ε2": {"0.5 eV": 0.0, "0.75 eV": 0.0, "1 eV": 0.0, "1.25 eV": 0.02, "1.5 eV": 0.09, "2 eV": 0.06, "3 eV": 0.04, "5 eV": 0.13}, "colour_CIELAB": {"L*": 61, "a*": 5, "b*": 5, "C*": 7}, "sunlight_absorbed_by_an_opaque_piece_percent": 68, "daylight_through_a_10_nm_film_percent": 98, "width_of_hyperbolic_range_eV": 2.76, "absorption_of_a_small_sphere_in_water_um2_per_um3": {"400 to 700 nm": 24, "700 to 1350 nm": 4.6}, "mean_interband_ε2_from_800_to_2500_nm": 0.02}, "ground_state": {"method": "r²SCAN", "program": "dft", "energy_above_hull_meV_per_atom": 131, "magnetic_order": "none"}, "notes_on_the_results": {"notes": ["The free electrons' plasma energy is 2.60 eV (4.5 along c, 0.1 along b and 0.1 perpendicular to the bc plane). The plasmon is given for light polarised in the direction in which the crystal conducts best. With the transitions between bands, the lowest plasmon lies at 3.18 eV, where that polarisation's ε₁ rises through zero and ε₂, with the free electrons' part, is 0.14.", "Up to 8 eV, the mean ε₂ of the transitions between bands has local peaks of 0.18 at 2.4 eV, 2.2 at 6.7 eV and 4.1 at 7.4 eV. For light polarised in the direction in which the crystal conducts best, the ε₂ of the transitions between bands first reaches 1 at 11.61 eV. It stays under 1 from the plasmon up to 11.61 eV, which is a clear window of 8.44 eV.", "At 633 nm, by axis, ε is −3.1 + 0.35i along c, 2.6 + 0.05i along b and 2.7 + 0.03i perpendicular to the bc plane. Depending on the polarisation, the reflectance runs from 6 to 91%, a contrast of 85 points.", "Between 0.5 and 5 eV, a small sphere of it in water absorbs with its most prominent peak at 1.89 eV, where its cross-section for each volume is 171 μm² per μm³ and ε is −3.5 + 0.40i for the polarisation that absorbs most. The sphere's plasmon needs ε₁ near −3.5 and a small ε₂.", "From 0.3 eV, the lowest energy that is looked at, to 3.06 eV the crystal is hyperbolic: ε₁ is negative for one polarisation and positive for another, and in both larger in size than ε₂. The loss matters least at 1.22 eV, where ε is −11 + 1.1i along c and 2.7 + 0.00i perpendicular to the bc plane. Its upper end is set by the negative ε₁, and just beyond it ε is −0.16 + 0.17i along c.", "Its free electrons move almost only along one direction. Such a metal often opens a gap by a Peierls distortion, which needs a larger cell or less symmetry than the relaxation allows.", "The remaining notes are on the crystal's structure and ground state.", "The ground state's bands, in r²SCAN, touch or overlap only slightly, and that functional can close a real gap."]}, "run_times": {"this_property": ["r²SCAN single point with independent-particle optics (14 atoms, 144 k-points, 156 bands, k·p interpolation between the k-points): 2.2 min on 4 vCPUs (AMD EPYC)."]}}